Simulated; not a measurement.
{"formula": "Y4O", "space_group": "Pm-3m", "property": "relaxed structure and formation energy", "method": {"name": "r²SCAN", "program": "dft", "known_error": "On compounds other than oxides and halides in our tests, it missed measured formation enthalpies by 0.06 eV per atom and volumes by 1.6% on average. Its competing phases and elements may have used any of our builds. Put on one zero, their energies agreed within 0.13 meV per atom in nine of ten, but about one magnetic run in fifty ended in another state."}, "notes": ["A learned potential took the relaxation's first steps, and DFT finished it. No distortion of lower symmetry was looked for, except any that an order of spins or orbitals brings, so the crystal may be unstable against one.", "The hull is built from a list of measured and predicted phases of these elements, in the same method. Most of those were relaxed by a learned potential and then loosely by DFT, which in a few left the potential's cell as it was.", "In our tests the cohesive energies of 22 transition metals missed by 0.4 eV per atom on average, and a compound carries its elements' errors in proportion.", "The states at the Fermi level are averaged over about 0.1 eV.", "A label such as Y1 counts that element's sites, in the structure's order.", "The formation energy is relative to hcp Y (ferromagnetic in r²SCAN, unlike the real metal; the moments lower that metal by about 40 meV per Y atom) and O₂ molecules.", "Our list of phases has no other structure of this formula, so none was compared.", "r²SCAN can give a metal moments that are too large, or that the real one lacks, and can choose the wrong order."], "caution": "Some of these results are doubtful; see the notes after them.", "structure": {"cell": {"a": 5.001}, "sites": [["Y", "1a", 0, 0, 0], ["Y", "3c", 0, 0.5, 0.5], ["O", "1b", 0.5, 0.5, 0.5]], "relaxed_in": "r²SCAN", "before_relaxation": {"source": "a calculated one from the Alexandria database", "space_group": "Pm-3m", "cell": {"a": 4.97}, "sites": [["Y", "1a", 0, 0, 0], ["Y", "3c", 0, 0.5, 0.5], ["O", "1b", 0.5, 0.5, 0.5]]}}, "values": {"formation_energy_eV_per_atom": -1.145, "energy_above_hull_meV_per_atom": 146, "cohesive_energy_eV_per_atom": 5.01, "band_gap_eV": 0.0, "states_at_fermi_level_per_eV_per_atom": 0.77, "unenhanced_sommerfeld_coefficient_mJ_per_K2_per_mol_of_atoms": 1.81, "density_g_per_cm3": 4.93, "volume_Å3_per_atom": 25.02, "magnetic_order": "antiferromagnetic", "kind_of_order_is_decided_in_this_method": true, "net_moment_μB_per_formula_unit": 0.0, "dimensions_of_bonding": 3, "is_polar": false, "nearest_neighbours_Å": {"Y–O": 2.5, "Y–Y": 3.54}, "neighbours": {"Y1": "12 Y at 3.54 Å [cuboctahedron]", "Y2": "2 O at 2.50 Å (180° apart) and 12 Y at 3.54 Å", "O": "6 Y at 2.50 Å [OY₆ octahedron]"}, "lowest_mixture_of_other_formulas": [{"formula": "Y", "share_of_atoms": 0.667}, {"formula": "Y2O3", "space_group": "Ia-3", "share_of_atoms": 0.333, "formation_energy_eV_per_atom": -3.871, "structure_is_from": "the Materials Project"}], "energy_above_that_mixture_meV_per_atom": 146}, "notes_on_the_results": {"notes": ["In its magnetic order, a distortion strains the crystal by up to 2.6%, which is averaged out in the structure that is given."]}, "run_times": {"relaxation_and_ground_state": ["The learned potential PET-MAD, first guess at the structure, which DFT may not use (5 atoms): 15 s on 4 vCPUs (AMD EPYC).", "r²SCAN single point, 8 runs: from 5 s (5 atoms, 256 k-points, light settings) to 21 s (10 atoms, 128 k-points, spin-polarised, light settings) on 4 vCPUs (AMD EPYC), summing to 1.9 min.", "r²SCAN single point (10 atoms, 384 k-points, spin-polarised): 19 s on 16 vCPUs (AMD EPYC).", "r²SCAN relaxation (5 atoms, 500 k-points, spin-polarised, 4 steps): 23 s on 4 vCPUs (AMD EPYC).", "r²SCAN relaxation (10 atoms, 144 k-points, spin-polarised, 5 steps): 16 s on 16 vCPUs (AMD EPYC).", "r²SCAN single point (10 atoms, 128 k-points, spin-polarised, light settings): 14 s on 4 vCPUs (AMD EPYC).", "r²SCAN single point with band energies (10 atoms, 384 k-points, bands at 108 k-points, spin-polarised): 23 s on 16 vCPUs (AMD EPYC).", "Together these used 27 vCPU-minutes."]}}